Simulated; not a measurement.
{"formula": "Sb4Se3S3", "space_group": "Pmc2_1", "property": "piezoelectric response", "method": {"name": "r²SCAN+rVV10, from the Berry phases and stresses of strained cells, the Born charges and the vibrations at Γ, at 0 K, with the response to a field in r²SCAN", "program": "dft", "known_error": "In our tests of r²SCAN on three crystals like wurtzite, d₃₃ was 2 to 20% from the measured one, and a soft crystal's coefficients, or those whose electrons' and atoms' parts largely cancel, can be much further off."}, "notes": ["The coefficients are the independent ones of one domain, in Voigt's notation, with x along a and y in the plane of a and b. e is for a held strain, and d for a free crystal.", "The values leave out spin–orbit coupling.", "The remaining notes are on the crystal's structure and ground state.", "Without spin–orbit coupling, a narrow gap in r²SCAN+rVV10 of a compound of Sb, Te, Hg or Tl can be too wide as well as too narrow."], "caution": "Some of these results are doubtful; see the notes after them.", "values": {"largest_longitudinal_e_C_per_m2": null, "largest_longitudinal_d_pC_per_N": null, "largest_shear_d_pC_per_N": null, "size_of_hydrostatic_d_pC_per_N": null, "largest_longitudinal_g_mV_m_per_N": null, "largest_thickness_coupling_k2_percent": null, "largest_shear_thickness_coupling_k2_percent": null, "largest_clamped_film_e31f_C_per_m2": null, "largest_harvesting_figure_GPa": null, "e_C_per_m2": null, "d_pC_per_N": null}, "structure": {"cell": {"a": 3.913, "b": 11.407, "c": 11.611}, "sites": [["Sb", "2a", 0, 0.0885, 0], ["Sb", "2a", 0, 0.2937, 0.3222], ["Sb", "2b", 0.5, 0.2098, 0.6225], ["Sb", "2b", 0.5, 0.4212, 0.9395], ["Se", "2a", 0, 0.049, 0.6869], ["Se", "2a", 0, 0.3815, 0.5285], ["Se", "2b", 0.5, 0.1233, 0.4152], ["S", "2a", 0, 0.3099, 0.8472], ["S", "2b", 0.5, 0.1968, 0.0932], ["S", "2b", 0.5, 0.4454, 0.2651]], "relaxed_in": "r²SCAN+rVV10", "starting_structure": "a calculated one from the Materials Project"}, "ground_state": {"method": "r²SCAN+rVV10", "program": "dft", "energy_above_hull_meV_per_atom": 7, "magnetic_order": "none"}, "notes_on_the_results": {"notes": ["The numbers that follow are only as calculated, and are too unsure to count as results. A small error in the forces would change the coefficients e by more than a quarter, mostly through the vibration at 38 cm⁻¹. That vibration's kinetic energy is 94% Sb.", "Piezoelectric stress coefficients, with x along a and y in the plane of a and b: e₁₅ = 0.26, e₂₄ = 0.03, e₃₁ = −0.04, e₃₂ = 0.07 and e₃₃ = 0.03 C/m². Strain coefficients, for a free crystal, as calculated but too unsure to count: d₁₅ = 33.8, d₂₄ = 1.9, d₃₁ = −1.2, d₃₂ = 2.0 and d₃₃ = 0.5 pC/N.", "Elastic constants, with the atoms free and no field: C₁₁ = 91.6, C₁₂ = 28.0, C₁₃ = 18.2, C₂₂ = 47.9, C₂₃ = 15.1, C₃₃ = 35.6, C₄₄ = 15.9, C₅₅ = 7.7 and C₆₆ = 31.9 GPa.", "The longitudinal e is largest in size along (x, y, z) = (0.80, 0.00, 0.59), at +0.19 C/m². Of that, 0.00 comes from the electrons with the atoms held, and +0.19 from the atoms' shifts, to which the vibration at 38 cm⁻¹ (94% Sb, by kinetic energy) gives +0.94.", "A plate's most nearly longitudinal thickness vibration has a coupling k² of up to 0.1%, with the plate's normal along (x, y, z) = (0.51, 0.00, 0.86). Along it, the static permittivity with the cell held is 41.1, and the stiffness against stretching is 39 GPa. A shear thickness vibration's k² is too unsure to count as a result, since a small error in the forces would change it by more than a quarter.", "A clamped film's transverse coefficient e₃₁,f is too unsure to count as a result, since a small error in the forces would change it by more than a quarter.", "The strain coefficients d are too unsure to count one by one, since together they would change by more than a quarter with C₁₁, C₂₂, … C₆₆ each 1 GPa stiffer and the vibrations stiffer by their likely error. Most of that change comes from the vibrations, the lowest of which is at 21 cm⁻¹. So stiffened, the largest longitudinal d would be 7.1 pC/N, a plate's largest voltage coefficient g would be 12.7 mV m/N and the largest shear coefficient would be 19.4 pC/N. The hydrostatic coefficient, which is the polarisation that an equal pressure on all sides gives, is less sensitive, and is 1.3 pC/N in size. For a field along the polar axis, in whichever sense gives the larger result, the least of the three principal strain coefficients is −1.2 pC/N.", "Those oversensitive figures came out as follows: the shear k² 0.8%, e₃₁,f 0.31 C/m², e₃₁,f²/ε 0.2 GPa, the largest longitudinal d 12.7 pC/N, a plate's largest g 21.0 mV m/N and the largest shear coefficient 33.8 pC/N."]}, "run_times": {"this_property": ["r²SCAN+rVV10 finite-difference Γ-point phonons with their ground state, 2 runs (20 atoms): 5.9 min (40 k-points) and 22 min (162 k-points) on 16 vCPUs (AMD EPYC).", "r²SCAN DFPT permittivity and Born charges with their ground state (20 atoms, 40 k-points, 160-point k-mesh for the density and further k-points of its own for the field's response): 30 min on 4 vCPUs (Intel Xeon Platinum 8375C).", "r²SCAN+rVV10 single point with Berry-phase polarisation, 7 runs (20 atoms, 81 k-points): 1.8 to 2.5 min each on 16 vCPUs (AMD EPYC), summing to 15 min.", "Together these used 14 vCPU-hours."]}}